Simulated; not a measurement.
{"formula": "Ca2SnI6", "space_group": "P-31m", "property": "refractive index and optical absorption", "method": {"name": "r²SCAN+rVV10 by independent particles, moved to HSE06's gap, without excitons, local fields, phonons or spin–orbit coupling", "program": "dft", "known_error": "In our tests on 54 crystals with direct gaps over 1.2 eV, it missed the refractive index measured below the gap by 3% on average, while Abbe numbers were about a quarter too high, and absorption near the edge was often only half the measured."}, "notes": ["Local fields would lower the index and the absorption most for light polarised perpendicular to its layers. In our tests on four layered semiconductors, that index less the one within the layers was 0.2 to 0.6 too high, so a large birefringence may be half the real one, and a small one many times too small or of the wrong sign. If p, d or f levels of I form a band edge, spin–orbit coupling mixes them, which can shrink the spread between polarisations.", "The onsets share the error of HSE06's gap. In our tests on 31 oxides and halides of Zn, Cd, Ga, In, Ge, Sn or Sb, HSE06's gap was nearly always narrower than the measured one, by 0.55 eV on average.", "The remaining notes are on the crystal's structure and ground state.", "The gap of a halide in r²SCAN+rVV10 is typically 25 to 35% too narrow, by our tests.", "With spin–orbit coupling a gap in r²SCAN+rVV10 is usually too narrow, so it needn't be nearer the real one than the gap without."], "caution": "Some of these results are doubtful; see the notes after them.", "structure": {"cell": {"a": 7.774, "c": 6.957}, "sites": [["Ca", "2c", "1/3", "2/3", 0], ["Sn", "1a", 0, 0, 0], ["I", "6k", 0.3384, 0, 0.2565]], "relaxed_in": "r²SCAN+rVV10", "starting_structure": "a calculated one from the Alexandria database"}, "values": {"refractive_index_at_long_wavelengths": 2.18, "electronic_permittivity": 4.74, "refractive_index_at_589_nm": 2.31, "refractive_index_at_589_nm_by_polarisation": {"across c": 2.33, "along c": 2.27}, "birefringence_at_long_wavelengths": 0.047, "birefringence_at_589_nm": 0.058, "abbe_number": 12, "onset_of_direct_absorption_at_1_per_μm_eV": 3.51, "onset_above_band_gap_eV": 0.05, "onset_of_direct_absorption_at_10_per_μm_eV": 3.68, "direct_absorption_at_589_nm_per_μm": 0, "efficiency_of_an_ideal_solar_cell_0.5_μm_thick_by_direct_absorption_percent": 1.3}, "ground_state": {"method": "r²SCAN+rVV10", "program": "dft", "energy_above_hull_meV_per_atom": 0, "magnetic_order": "none"}, "notes_on_the_results": {"notes": ["Every transition is moved up by 0.39 eV, which makes the least direct gap 3.46 eV, as in HSE06. That is also its band gap.", "The transition across r²SCAN+rVV10's least direct gap, at A, is allowed: its Kane energy 2|p|²/m is 1.45 eV, as a mean over polarisations (0.00 across c and 4.4 along c). Another strong transition lies only 0.13 eV higher, and isn't counted.", "Some polarisation reaches 1 per μm at 3.47 eV, and at 3.57 eV all of them do, a spread of 0.10 eV. By axis, it is first reached at 3.57 eV across c and 3.47 eV along c.", "Up to 10 eV, the mean ε₂, smoothed by 0.1 eV, has 6 peaks, of which the lowest in energy and the most prominent are 6.8 at 4.0 eV, 7.2 at 5.0 eV, 5.3 at 6.8 eV and 5.4 at 7.6 eV.", "Spin–orbit coupling, which is left out, narrows the least direct gap by 0.21 eV, and may move the onsets by as much."]}, "run_times": {"this_property": ["HSE06 single point with band energies (9 atoms, 3×3×3 k-mesh, bands at 4 k-points): 42 s on 16 vCPUs (Intel Xeon).", "r²SCAN+rVV10 single point with independent-particle optics (9 atoms, 4×4×4 k-mesh, 139 bands, k·p interpolation between the k-points): 87 s on 4 vCPUs (Intel Xeon).", "r²SCAN+rVV10 single point with independent-particle optics (9 atoms, 4×4×4 k-mesh, 1 k-point for the optics, 34 empty bands): 42 s on 4 vCPUs (Intel Xeon).", "Together these used 20 vCPU-minutes."]}}